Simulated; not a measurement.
{"formula": "PbEu2SnTe4", "space_group": "P4/mmm", "property": "electric field gradients and quadrupole couplings", "method": {"name": "r²SCAN+rVV10", "program": "dft", "known_error": "In our tests on 74 crystals, none a known magnet or with a U, 83 quadrupole couplings lay typically 10% from the measured ones, but small ones can be far off, and in four salts with nearly degenerate d orbitals Fe's Mössbauer splittings were mostly 1.6 to 3 times too large."}, "notes": ["The gradients are for atoms at rest. Vzz is the tensor's principal value of largest size. A coupling is the size of eQVzz/h, for the isotope's tabulated quadrupole moment Q (Stone, IAEA, INDC(NDS)-0833, 2021). A site's number counts its element's sites in the structure's order.", "Spin–orbit coupling is left out, which can move the gradients at and beside Pb, Eu, Sn and Te. In our tests it moved some heavy elements' by next to nothing, and Bi's in Bi₂Se₃ by over half.", "We haven't compared a gradient at Eu with measurement, so the known error doesn't cover it.", "We haven't compared a gradient at Pb with measurement, so the known error doesn't cover it.", "The gradients are those of the magnetic state, whose order, uneven filling of the orbitals or slight distortion can give a site a gradient or an asymmetry that the structure's symmetry forbids. Where it makes a site's atoms differ, the largest is given. An NQR line leaves out the hyperfine field of that order, which would split it.", "The remaining notes are on the crystal's structure and ground state.", "r²SCAN can make the volume of a compound of divalent Eu 5% too small.", "r²SCAN puts europium's filled 4f states too high, so the real gap may be much wider than r²SCAN's.", "With spin–orbit coupling a gap in r²SCAN+rVV10 is usually too narrow, so it needn't be nearer the real one than the gap without.", "r²SCAN+rVV10 can choose the wrong magnetic order, or give one to a crystal that really has none."], "values": {"sites": {"Pb": {"Vzz_1e21_V_per_m2": 1.83, "asymmetry": 0.05}, "Eu": {"Vzz_1e21_V_per_m2": 1.11, "asymmetry": 0.03, "Vzz_axis": "along c (towards a neighbouring Te)", "isotope": "151Eu", "quadrupole_coupling_size_MHz": 24.1, "highest_NQR_line_MHz": 7.24}, "Sn": {"Vzz_1e21_V_per_m2": 1.08, "asymmetry": 0.06}, "Te1": {"Vzz_1e21_V_per_m2": -22.8, "asymmetry": 0.0}, "Te2": {"Vzz_1e21_V_per_m2": -29.2, "asymmetry": 0.0}, "Te3": {"Vzz_1e21_V_per_m2": 24.4, "asymmetry": 0.01}}}, "structure": {"cell": {"a": 4.58, "c": 12.985}, "sites": [["Pb", "1a", 0, 0, 0], ["Eu", "2h", 0.5, 0.5, 0.2504], ["Sn", "1b", 0, 0, 0.5], ["Te", "1c", 0.5, 0.5, 0], ["Te", "1d", 0.5, 0.5, 0.5], ["Te", "2g", 0, 0, 0.253]], "relaxed_in": "r²SCAN+rVV10", "starting_structure": "a calculated one, made by putting other elements into a structure from the Materials Project or the Crystallography Open Database and relaxing it with the learned potential PET-OMat"}, "ground_state": {"method": "r²SCAN+rVV10", "program": "dft", "energy_above_hull_meV_per_atom": 12, "magnetic_order": "antiferromagnetic"}, "run_times": {"this_property": ["r²SCAN+rVV10 single point with electric field gradients (16 atoms, 192 k-points, spin-polarised): 2.0 min on 16 vCPUs (Intel Xeon)."]}}